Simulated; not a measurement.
{"material": "amorphous SiO₂/largely crystalline HfO₂ with an oxide layer of 75% Ti and 25% Lu", "family": "dipole layers between amorphous silica and largely crystalline hafnia", "design": {"dopant": "Ti", "codopant": "Lu", "share": 25}, "added_cations_1e14_per_cm2": {"Lu": 1.81, "Ti": 5.44}, "method": "Learned potentials made this structure. NEP89 quenched the two films, and PET-MAD relaxed them, and then, with every mass set to 25 u, melted the middle of the stack at 5000 K, held it at 3200 K for 4.5 ps, cooled it to 1400 K in 9 ps and then to 100 K, and relaxed it. r²SCAN at 500 eV (PAW, Γ point, dipole correction) then relaxed it for up to 12 steps, towards 0.12 eV/Å. Atoms tagged 0 stayed where the potentials put them, and those tagged 2 moved as one body. The undoped stacks' and crystalline oxides' values were calculated beforehand in the DFT code, with the same PAW files. A threshold shift is the vacuum step of a blank, which is the same stack with a layer of HfO₂, less this stack's.", "check_against_measurements": "This method missed its check: for six elements, differences between mean shifts were 0.32 V off, where 0.25 was allowed and predicting no change gives 0.44. That supports a large change's direction, and not its size. The other quantities are unchecked. No measured shift was compared for Lu. Measured with Ti alone, in other stacks: about +0.25 V for 1 nm of its oxide (Maeng et al., Applied Physics Letters 96, 082905, 2010).", "limits": "There is no silicon channel, gate metal or fixed charge, and the layer was put at the interface by hand. The potentials have no explicit long-range electrostatics. PET-MAD's energies favour large dipoles more than r²SCAN's do, so it probably exaggerates differences between layers. The slab's free faces can set its gap. The melt's height is fixed by an assumed volume for each oxide, which the added thickness mostly repeats.", "note": "This is one small glass. Its step scatters from glass to glass by 0.6 to 1.2 V, depending on the layer, so only the mean of many is a prediction. A state's shares are as the DFT code divides it among the atoms, and another division would give other shares.", "zero_of_the_shifts": "The blank only adds HfO₂ to HfO₂, which should shift nothing, yet its vacuum step lies 0.26 ± 0.05 V from that of the stack with no layer, for an unknown cause. So the zero of these shifts is unsure by about that much, and those from the blank were mostly more negative than the measured ones. This layer's mean shift is negative from the blank and positive from the stack with no layer, so the calculation doesn't show which way it moves a threshold.", "threshold_shift_of_all_cells_V": {"mean": -0.099, "standard_error": 0.064, "cells": 126, "mean_from_the_stack_with_no_layer": 0.167}, "r2SCAN": {"vacuum_step_hafnia_less_silica_eV": -0.044, "slab_gap_eV": 3.164, "highest_filled_state_shares": {"Si": 0.0, "O": 0.95, "Hf": 0.04, "Lu": 0.0, "Ti": 0.01}, "lowest_empty_state_shares": {"Si": 0.0, "O": 0.19, "Hf": 0.04, "Lu": 0.0, "Ti": 0.77}, "threshold_shift_V": -1.348, "largest_force_left_eV_per_angstrom": 0.455, "dopants": {"Lu": {"effective_coordination_number": 4.7, "oxygen_bond_angstrom": 2.159, "share_of_its_oxygens_on_Si": 0.3, "share_of_its_oxygens_on_Hf": 0.7}, "Ti": {"effective_coordination_number": 4.45, "oxygen_bond_angstrom": 1.879, "share_of_its_oxygens_on_Si": 0.08, "share_of_its_oxygens_on_Hf": 0.88}}, "Si_O_Si_bridges": 45, "oxygens_on_one_Si": 6, "O_O_bonds": 0}, "structure_from_the_learned_potentials": {"cell_angstrom": [10.5, 10.5, 29.0], "elements": "Si O O O O O O O O O Si Si O Si O O O O O Si O O Si Si Si O O Si O O O O O Si Si Si Si O O O Si O Si O O Si O Si O O O O O O O Si Si O O Si O Si Si O O Si O O O O O Si Hf Hf O Hf Hf O O O Hf O Hf O O O O O O O O O O O Hf Hf O O O O O O O O O O O Hf O O O Hf O Hf Hf O Hf O O Hf O Hf Hf O O Hf O O Hf O O Hf Hf O Hf O O O Hf O Hf O O Hf O O Lu O O O Ti O O O O O Ti O Ti O Ti Ti O O Lu Ti O", "tags": "01001000000011111010000110011010001111010101011010101011001001100001111011121212221222222221112211222112122112121211121212221112211121211112122111111111111111111111111", "positions_angstrom": [[1.001, 0.464, 6.33], [0.974, 0.022, 12.902], [0.733, 9.462, 5.704], [10.414, 1.648, 5.989], [3.233, 9.313, 12.554], [9.079, 9.995, 8.667], [3.467, 5.588, 7.542], [7.79, 6.24, 5.342], [2.524, 7.428, 5.717], [0.857, 7.606, 7.655], [3.625, 1.691, 6.794], [9.263, 5.832, 5.925], [8.213, 1.545, 12.952], [4.669, 9.747, 12.022], [1.725, 0.802, 18.627], [7.951, 4.054, 12.191], [7.575, 6.638, 11.623], [1.061, 4.887, 7.892], [1.201, 2.265, 14.329], [0.24, 6.236, 8.285], [2.949, 3.075, 7.281], [9.174, 3.035, 8.022], [0.988, 7.881, 6.053], [7.091, 5.12, 11.289], [3.389, 2.8, 10.747], [4.939, 6.402, 5.394], [7.831, 2.153, 5.964], [0.905, 1.206, 11.806], [0.381, 6.371, 9.917], [4.55, 7.909, 7.474], [4.708, 2.071, 10.102], [6.599, 3.22, 8.022], [0.977, 0.293, 7.936], [2.572, 4.368, 8.155], [8.625, 2.592, 11.828], [10.446, 0.077, 9.08], [1.095, 6.474, 11.468], [7.587, 9.045, 10.515], [10.41, 6.859, 5.332], [5.678, 8.435, 12.199], [3.802, 6.824, 6.509], [8.218, 2.328, 10.248], [9.294, 2.764, 6.398], [7.608, 4.777, 9.764], [5.089, 1.95, 6.126], [6.633, 7.831, 11.067], [2.797, 3.863, 9.658], [7.906, 3.385, 8.999], [10.297, 2.403, 11.978], [3.947, 0.714, 8.027], [2.716, 6.048, 11.31], [9.305, 6.053, 7.549], [0.203, 0.327, 10.557], [6.349, 5.993, 7.504], [0.327, 5.696, 12.635], [3.922, 5.257, 12.111], [7.565, 9.588, 8.998], [6.233, 4.165, 5.567], [1.065, 8.088, 11.827], [6.339, 5.727, 5.897], [6.504, 0.295, 8.772], [4.957, 0.647, 9.32], [1.721, 9.01, 13.002], [2.498, 0.951, 5.882], [7.126, 8.416, 7.979], [6.422, 2.822, 6.435], [9.533, 4.225, 5.672], [9.058, 3.527, 14.845], [5.75, 7.277, 9.807], [3.605, 3.652, 12.079], [4.569, 9.993, 10.378], [5.906, 7.376, 8.209], [1.739, 2.692, 19.595], [8.572, 2.743, 19.504], [5.586, 4.181, 15.103], [8.852, 7.185, 23.239], [2.099, 8.325, 19.523], [1.848, 8.44, 21.655], [3.652, 9.642, 20.025], [1.851, 0.465, 21.849], [3.6, 9.852, 22.138], [5.35, 8.44, 21.657], [7.251, 3.58, 15.87], [0.104, 6.036, 23.662], [3.6, 3.229, 23.61], [8.851, 5.713, 21.853], [0.101, 8.475, 23.611], [5.349, 3.189, 21.653], [7.096, 3.228, 23.609], [7.1, 8.478, 23.614], [3.602, 0.789, 23.663], [3.416, 6.355, 16.599], [3.396, 4.434, 19.917], [3.064, 1.168, 16.369], [3.601, 4.6, 22.138], [0.101, 9.85, 22.141], [0.485, 5.986, 16.302], [1.564, 3.666, 17.796], [0.101, 3.227, 23.607], [7.1, 0.788, 23.668], [1.851, 3.19, 21.653], [2.587, 8.965, 17.693], [0.365, 4.438, 19.995], [3.601, 6.038, 23.665], [6.979, 3.388, 17.835], [8.85, 8.44, 21.657], [5.352, 0.464, 21.849], [9.876, 1.694, 14.635], [6.898, 1.821, 19.998], [5.35, 5.714, 21.85], [0.145, 1.498, 16.482], [7.1, 9.851, 22.143], [8.518, 9.292, 17.849], [1.852, 7.185, 23.237], [5.466, 2.992, 19.349], [2.872, 3.894, 15.462], [8.646, 8.237, 19.528], [8.85, 0.464, 21.854], [7.052, 9.516, 20.082], [5.351, 1.936, 23.237], [6.792, 7.221, 19.142], [8.85, 1.936, 23.238], [5.35, 7.186, 23.239], [7.099, 6.039, 23.663], [10.358, 1.772, 19.735], [10.348, 0.248, 18.122], [8.567, 1.219, 18.075], [0.101, 0.788, 23.664], [1.852, 1.937, 23.236], [9.019, 7.504, 14.74], [5.343, 9.463, 18.062], [6.92, 0.267, 17.369], [7.099, 4.601, 22.138], [0.103, 9.219, 19.748], [0.102, 4.601, 22.137], [7.166, 1.51, 15.664], [7.21, 4.426, 20.05], [3.68, 1.936, 19.561], [3.677, 0.361, 18.159], [1.853, 5.715, 21.846], [7.48, 5.459, 18.246], [3.597, 8.479, 23.608], [8.85, 3.19, 21.654], [1.67, 7.65, 16.359], [3.969, 7.191, 19.561], [0.155, 9.022, 16.728], [7.006, 0.166, 14.061], [5.249, 5.059, 18.198], [9.255, 4.111, 18.024], [5.33, 0.424, 12.834], [0.248, 5.117, 18.261], [5.475, 5.183, 11.484], [3.93, 5.856, 13.595], [7.765, 5.504, 16.281], [1.63, 6.604, 18.59], [5.352, 1.483, 17.81], [3.622, 5.705, 18.576], [9.282, 6.509, 18.77], [4.064, 5.132, 15.28], [9.189, 10.274, 14.645], [5.494, 8.51, 19.605], [8.929, 8.861, 15.805], [2.282, 1.671, 11.133], [7.047, 9.421, 15.81], [9.818, 5.594, 14.551], [1.903, 2.434, 16.059], [1.702, 8.327, 14.46]]}, "structure_after_r2SCAN": {"cell_angstrom": [10.5, 10.5, 29.0], "elements": "Si O O O O O O O O O Si Si O Si O O O O O Si O O Si Si Si O O Si O O O O O Si Si Si Si O O O Si O Si O O Si O Si O O O O O O O Si Si O O Si O Si Si O O Si O O O O O Si Hf Hf O Hf Hf O O O Hf O Hf O O O O O O O O O O O Hf Hf O O O O O O O O O O O Hf O O O Hf O Hf Hf O Hf O O Hf O Hf Hf O O Hf O O Hf O O Hf Hf O Hf O O O Hf O Hf O O Hf O O Lu O O O Ti O O O O O Ti O Ti O Ti Ti O O Lu Ti O", "tags": "01001000000011111010000110011010001111010101011010101011001001100001111011121212221222222221112211222112122112121211121212221112211121211112122111111111111111111111111", "positions_angstrom": [[1.001, 0.464, 6.33], [0.953, -0.173, 12.727], [0.733, 9.462, 5.704], [10.414, 1.648, 5.989], [3.156, 8.986, 12.24], [9.079, 9.995, 8.667], [3.467, 5.588, 7.542], [7.79, 6.24, 5.342], [2.524, 7.428, 5.717], [0.857, 7.606, 7.655], [3.625, 1.691, 6.794], [9.263, 5.832, 5.925], [7.813, 1.506, 12.783], [4.539, 9.707, 11.941], [1.736, 0.849, 18.19], [7.772, 4.042, 12.127], [7.5, 6.627, 11.629], [1.061, 4.887, 7.892], [1.093, 1.973, 13.748], [0.24, 6.236, 8.285], [2.949, 3.075, 7.281], [9.174, 3.035, 8.022], [0.988, 7.881, 6.053], [7.026, 5.139, 11.18], [3.377, 2.788, 10.772], [4.939, 6.402, 5.394], [7.831, 2.153, 5.964], [0.94, 1.34, 12.11], [0.258, 6.27, 9.887], [4.55, 7.909, 7.474], [4.692, 2.048, 10.123], [6.599, 3.22, 8.022], [0.977, 0.293, 7.936], [2.572, 4.368, 8.155], [8.41, 2.558, 11.772], [10.443, 0.137, 9.124], [0.998, 6.361, 11.382], [7.622, 9.043, 10.513], [10.41, 6.859, 5.332], [5.762, 8.577, 12.228], [3.802, 6.824, 6.509], [8.082, 2.301, 10.197], [9.294, 2.764, 6.398], [7.674, 4.815, 9.709], [5.089, 1.95, 6.126], [6.638, 7.874, 11.073], [2.803, 3.835, 9.646], [7.906, 3.385, 8.999], [10.016, 2.323, 12.089], [3.947, 0.714, 8.027], [2.629, 6.013, 11.188], [9.305, 6.053, 7.549], [0.201, 0.606, 10.539], [6.349, 5.993, 7.504], [0.256, 5.532, 12.519], [3.907, 5.3, 11.928], [7.565, 9.588, 8.998], [6.233, 4.165, 5.567], [0.872, 7.959, 11.666], [6.339, 5.727, 5.897], [6.504, 0.295, 8.772], [4.959, 0.653, 9.308], [1.638, 8.861, 12.768], [2.498, 0.951, 5.882], [7.126, 8.416, 7.979], [6.422, 2.822, 6.435], [9.533, 4.225, 5.672], [8.924, 3.452, 14.578], [5.734, 7.348, 9.812], [3.647, 3.699, 12.06], [4.586, 9.962, 10.318], [5.906, 7.376, 8.209], [1.748, 2.715, 19.211], [8.615, 2.763, 19.151], [5.269, 3.947, 14.927], [8.866, 7.225, 22.849], [2.114, 8.343, 19.166], [1.863, 8.479, 21.264], [3.658, 9.679, 19.64], [1.866, 0.504, 21.459], [3.615, 9.891, 21.748], [5.365, 8.479, 21.266], [7.06, 3.494, 15.532], [0.119, 6.075, 23.272], [3.615, 3.268, 23.22], [8.866, 5.752, 21.463], [0.116, 8.515, 23.221], [5.364, 3.228, 21.263], [7.112, 3.267, 23.219], [7.115, 8.517, 23.224], [3.617, 0.828, 23.273], [3.336, 6.237, 16.287], [3.375, 4.436, 19.532], [3.097, 1.334, 15.973], [3.616, 4.64, 21.748], [0.116, 9.89, 21.751], [0.383, 5.963, 16.028], [1.546, 3.64, 17.376], [0.116, 3.267, 23.217], [7.115, 0.828, 23.278], [1.866, 3.23, 21.263], [2.576, 8.988, 17.325], [0.365, 4.445, 19.611], [3.616, 6.077, 23.275], [6.966, 3.385, 17.478], [8.865, 8.479, 21.266], [5.368, 0.504, 21.459], [9.621, 1.613, 14.326], [6.923, 1.819, 19.601], [5.364, 5.754, 21.46], [0.142, 1.485, 16.049], [7.115, 9.89, 21.753], [8.573, 9.306, 17.525], [1.867, 7.224, 22.846], [5.476, 2.998, 19.004], [2.444, 3.984, 14.823], [8.652, 8.227, 19.17], [8.865, 0.503, 21.464], [7.058, 9.559, 19.66], [5.366, 1.975, 22.847], [6.798, 7.238, 18.76], [8.865, 1.975, 22.848], [5.365, 7.225, 22.849], [7.114, 6.078, 23.273], [10.398, 1.773, 19.387], [10.371, 0.251, 17.766], [8.623, 1.242, 17.73], [0.116, 0.828, 23.274], [1.867, 1.977, 22.846], [8.909, 7.482, 14.446], [5.302, 9.458, 17.7], [6.941, 0.251, 17.171], [7.114, 4.641, 21.748], [0.125, 9.236, 19.364], [0.117, 4.64, 21.747], [7.227, 1.425, 15.418], [7.236, 4.445, 19.66], [3.685, 1.943, 19.199], [3.676, 0.39, 17.788], [1.868, 5.755, 21.456], [7.463, 5.461, 17.856], [3.612, 8.518, 23.218], [8.865, 3.229, 21.264], [1.602, 7.617, 16.103], [3.97, 7.211, 19.185], [0.141, 9.038, 16.347], [6.774, 0.01, 13.853], [5.263, 5.068, 17.885], [9.234, 4.122, 17.651], [4.933, 0.42, 12.881], [0.226, 5.123, 17.867], [5.404, 5.195, 11.199], [4.058, 5.984, 13.369], [7.642, 5.418, 15.855], [1.604, 6.636, 18.239], [5.356, 1.489, 17.452], [3.63, 5.706, 18.222], [9.259, 6.521, 18.362], [3.858, 5.044, 14.932], [9.037, 10.196, 14.255], [5.49, 8.517, 19.238], [8.88, 8.845, 15.495], [2.254, 1.739, 11.243], [6.995, 9.353, 15.627], [9.62, 5.531, 14.365], [1.823, 2.428, 15.612], [1.695, 8.14, 14.204]]}, "run_times": ["melt and quench of 2 cells with the learned potential PET-MAD, 64 runs (167 atoms): 2,076 to 5,847 s each on 4 vCPUs (AMD EPYC, Intel Xeon).", "r²SCAN relaxation, 128 runs (167 atoms): 122 to 1,165 s each on 16 vCPUs (AMD EPYC, Intel Xeon).", "HSE06 single point, 4 runs (167 atoms): 754 to 1,381 s each on 16 vCPUs (Intel Xeon)."]}